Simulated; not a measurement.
{"formula": "Na5HfAs3", "space_group": "P2_1/c", "property": "spin–orbit splittings at the band edges", "method": {"name": "r²SCAN with spin–orbit coupling", "program": "dft", "known_error": "In our tests on 11 semiconductors with no atom heavier than tellurium, r²SCAN's split-off energies were typically 5% under the measured ones (in Carrier and Wei, arXiv:cond-mat/0403409), while its gaps are usually too narrow, and its spin splittings have had only one test against measurement (Sakano et al., arXiv:1205.3005)."}, "notes": ["The bands, and so the gap, were made self-consistent with spin–orbit coupling, with no atom moved.", "The crystal has an inversion, which with time reversal keeps every level twofold, so no band's spins are split.", "Coordinates of k are in the reciprocal axes of the conventional cell.", "The remaining notes are on the crystal's structure and ground state.", "The gap in r²SCAN is typically 20 to 30% too narrow, by our tests."], "structure": {"cell": {"a": 8.419, "b": 7.521, "c": 16.101, "beta": 121.01}, "sites": [["Na", "4e", 0.0023, 0.1624, 0.0812], ["Na", "4e", 0.0844, 0.0069, 0.7626], ["Na", "4e", 0.2594, 0.512, 0.0932], ["Na", "4e", 0.3205, 0.6536, 0.7426], ["Na", "4e", 0.4042, 0.0286, 0.0846], ["Hf", "4e", 0.3386, 0.1418, 0.4136], ["As", "4e", 0.0559, 0.2412, 0.9173], ["As", "4e", 0.3423, 0.707, 0.9299], ["As", "4e", 0.3532, 0.2374, 0.2648]], "relaxed_in": "r²SCAN", "starting_structure": "a measured one from the Crystallography Open Database"}, "values": {"r²SCAN_gap_without_the_coupling_eV": 1.22, "r²SCAN_gap_with_the_coupling_eV": 1.22, "valence_top_at": "near k = (0, 0.48, 0)", "conduction_bottom_at": "near k = (0.42, 0.42, 0)", "valence_spin_splitting_meV": 0, "valence_spin_splitting_coefficient_α_eV_Å": 0, "conduction_spin_splitting_meV": 0, "conduction_spin_splitting_coefficient_α_eV_Å": 0}, "ground_state": {"method": "r²SCAN", "program": "dft", "energy_above_hull_meV_per_atom": 0, "magnetic_order": "none"}, "notes_on_the_results": {"notes": ["Without the coupling, neither edge is a threefold level that lies clear of the other bands, so no split-off energy is given."]}, "run_times": {"this_property": ["r²SCAN+SOC single point with band energies (36 atoms, 12 k-points, with a search for the band edges over many further k-points): 83 s on 16 vCPUs (AMD EPYC)."]}}